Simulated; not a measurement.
{"formula": "C", "space_group": "Fd-3m", "property": "a dopant's or impurity's charge states, levels and formation energy", "of": {"defect": "interstitial Mo"}, "series": ["Guests between the atoms in C (Fd-3m)", "Mo between the atoms in different crystals"], "results": {"r²SCAN": {"method": {"name": "r²SCAN supercell at one k-point, searched from several starting structures in PBEsol, with more supplied afterwards, corrected for its size, and set against HSE06's band edges, with the energies of the states that are stable or nearly so from a larger supercell of 280 atoms", "program": "VASP 6.6.1 for the supercells and the alignment of the band edges, and our DFT code for the host's permittivities, gap in HSE06 and competing phases, with our own scripts for the search, the relaxations and the size correction", "known_error": "As it's run here, against 10 measured levels of interstitials (all in Si or Ge), this method was 0.08 eV off on average, or 7% of the gap (18% at worst), where guessing mid-gap is 27% off. Any that it didn't find in the gap (2) count as at its edge. That passed our mark. As it's run here, against 33 measured levels of 4d and 5d metals on a site (21 in Si or Ge), this method was 0.18 eV off on average, or 14% of the gap (35% at worst), and mostly too high, where guessing mid-gap is 26% off. Any that it didn't find in the gap (5) count as at its edge. That passed our mark. The tests of the method as it's run here weren't blind: the calculation, and our rules for which values count, were refined after results on those cases had been seen, though nothing was fitted to them. Formation energies were checked only for 8 interstitial 3d metals in Si, and were 0.43 eV (16%) from measured ones on average, and mostly too low.", "formation_energies": "They are VASP's, all lowered by 0.16 eV, which is our DFT code's difference from it on single points at a charge of 0, each with its own elements. That is because VASP's PAW files here are lighter."}, "values": {"host_band_gap_in_HSE06_eV": 5.3, "stable_charges": [1, 0, -1, -2], "transition_levels": [{"charges": "+1/0", "above_valence_band_eV": 0.94, "below_conduction_band_eV": 4.36}, {"charges": "0/-1", "above_valence_band_eV": 3.52, "below_conduction_band_eV": 1.78}, {"charges": "-1/-2", "above_valence_band_eV": 4.49, "below_conduction_band_eV": 0.81}], "formation_energy_with_fermi_level_at_valence_band_top_eV": {"+2": 19.03, "+1": 18.88, "0": 19.82, "-1": 23.34, "-2": 27.83}, "formation_energy_with_fermi_level_in_mid_gap_eV": 19.82, "growth_for_these_energies": {"favours_the_defect": "most", "chemical_potentials_from_elements_at_0_K_eV": {"Mo": -0.43}, "in_equilibrium_with": ["solid MoC from the Materials Project"]}, "unpaired_electrons": {"+1": 1, "0": 0, "-1": 1, "-2": 0}, "capture_of_a_carrier": {"charge_before": -1, "captures": "hole", "zero_phonon_line_eV": 3.52, "relaxation_energy_eV": 0.83, "mean_phonon_energy_meV": null, "huang_rhys_factor": null, "classical_barrier_to_nonradiative_capture_eV": null, "emission_peak_if_radiative_eV": 2.69, "emission_width_at_300_K_eV": null}}, "bader_charges": {"method": "Bader's partition of r²SCAN's density in our DFT code, on VASP's structures and spins, in units of e. They are usually much smaller than formal charges.", "by_the_cell's_charge": {"+1": {"guest": 1.45, "nearest_neighbours": [{"element": "C", "count": 5, "mean_charge": -0.25, "in_the_perfect_crystal": 0.0}]}, "0": {"guest": 1.34, "nearest_neighbours": [{"element": "C", "count": 5, "mean_charge": -0.24, "in_the_perfect_crystal": 0.0}]}, "−1": {"guest": 1.56, "nearest_neighbours": [{"element": "C", "count": 10, "mean_charge": -0.18, "in_the_perfect_crystal": 0.0}]}, "−2": {"guest": 1.41, "nearest_neighbours": [{"element": "C", "count": 9, "mean_charge": -0.18, "in_the_perfect_crystal": 0.0}]}}}, "second_code": {"method": "Our DFT code repeated the stable states in r²SCAN as single points on VASP's structures and spins, with its own PAW files and its own energies of the elements. It then searched each for a lower electronic state, with the spin free and the atoms held. The structures, the band edges, any change in a larger supercell and any hydrogen-like estimate are taken from the first calculation, so those aren't checked.", "levels_above_valence_band": {"(+1/0)": {"VASP_eV": 0.94, "dft_eV": 0.94, "difference_as_percent_of_the_gap": 0.1}, "(0/−1)": {"VASP_eV": 3.52, "dft_eV": 3.51, "difference_as_percent_of_the_gap": -0.2}, "(−1/−2)": {"VASP_eV": 4.49, "dft_eV": 4.48, "difference_as_percent_of_the_gap": -0.2}}, "formation_energy_from_the_elements_in_mid_gap": {"VASP_eV": 19.55, "dft_eV": 19.39, "difference_as_percent": -0.8}, "search_by_charge": {"+1": "It found no state more than 0.05 eV lower.", "0": "It found no state more than 0.05 eV lower.", "−1": "It found no state more than 0.05 eV lower.", "−2": "It found no state more than 0.05 eV lower."}}, "g0w0": {"method": "Our DFT code ran G₀W₀ from r²SCAN, without spin–orbit coupling, on the host's own cell, with a k-mesh of 6×6×6, and on the defect's closed shells, with the supercell's 128 sites and one k-point. A closed shell's quasiparticle gives the level with the atoms held, and our own code corrects that for the cell's size, taking its charge as a point. VASP's energy of the relaxation that follows is added where an electron leaves, and subtracted where one arrives. A level that takes several electrons at once is the mean of its steps. These levels weren't converged in the cell's size or checked against measurements, and a d or f level can depend strongly on the functional from which G₀W₀ starts.", "host's_gap_eV": 5.78, "levels": {"(+1/0)": {"r²SCAN's_level_as_percent_of_HSE06's_gap": 18, "G₀W₀'s_level_above_its_valence_band_eV": 1.1, "as_percent_of_its_gap": 19, "steps": [{"from_charge": 0, "to_charge": 1, "G₀W₀'s_level_with_the_atoms_held_eV": 0.87, "r²SCAN's_relaxation_energy_eV": 0.32, "change_in_a_larger_supercell_eV": -0.09}]}, "(0/−1)": {"r²SCAN's_level_as_percent_of_HSE06's_gap": 66, "G₀W₀'s_level_above_its_valence_band_eV": 3.77, "as_percent_of_its_gap": 65, "steps": [{"from_charge": 0, "to_charge": -1, "G₀W₀'s_level_with_the_atoms_held_eV": 5.45, "r²SCAN's_relaxation_energy_eV": 1.48, "change_in_a_larger_supercell_eV": -0.2}]}, "(−1/−2)": {"r²SCAN's_level_as_percent_of_HSE06's_gap": 85, "G₀W₀'s_level_above_its_valence_band_eV": 4.77, "as_percent_of_its_gap": 82, "steps": [{"from_charge": -2, "to_charge": -1, "G₀W₀'s_level_with_the_atoms_held_eV": 4.9, "r²SCAN's_relaxation_energy_eV": 0.05, "change_in_a_larger_supercell_eV": -0.19}]}}}}, "HSE06": {"method": {"name": "HSE06 supercell at one k-point, with the atoms relaxed from where r²SCAN left them after a search in PBEsol, and from the structures that were supplied afterwards, and corrected for its size, with r²SCAN's changes of energy in a larger supercell of 280 atoms", "program": "Our DFT code, after the semilocal runs in VASP 6.6.1, with our own scripts for the search, the relaxations and the size correction", "known_error": "As it's run here, against 9 measured levels of interstitials (all in Si or Ge), this method was 0.13 eV off on average, or 12% of the gap (28% at worst), where guessing mid-gap is 26% off. Any that it didn't find in the gap (2) count as at its edge. That missed our pass mark, since it lacked over a fifth of the levels. It gave no value for 1 more. As it's run here, against 33 measured levels of 4d and 5d metals on a site (21 in Si or Ge), this method was 0.12 eV off on average, or 10% of the gap (32% at worst), and mostly too high, where guessing mid-gap is 26% off. Any that it didn't find in the gap (6) count as at its edge. That passed our mark. The tests of the method as it's run here weren't blind: the calculation, and our rules for which values count, were refined after results on those cases had been seen, though nothing was fitted to them."}, "values": {"host_band_gap_eV": 5.3, "stable_charges": [1, 0, -1, -2], "transition_levels": [{"charges": "+1/0", "above_valence_band_eV": 0.81, "below_conduction_band_eV": 4.48}, {"charges": "0/-1", "above_valence_band_eV": 3.39, "below_conduction_band_eV": 1.91}, {"charges": "-1/-2", "above_valence_band_eV": 4.34, "below_conduction_band_eV": 0.96}], "capture_of_a_carrier": {"charge_before": -1, "captures": "hole", "zero_phonon_line_eV": 3.39, "relaxation_energy_eV": 0.89, "mean_phonon_energy_meV": null, "huang_rhys_factor": null, "classical_barrier_to_nonradiative_capture_eV": null, "emission_peak_if_radiative_eV": 2.5, "emission_width_at_300_K_eV": null}}, "second_code": {"method": "For a random sample, VASP repeated this study in HSE06 with its own PAW files, from the same structures of r²SCAN's and those that were supplied, which it relaxed. It shares the host's gap, the step from the supercell's k-point to the valence-band top, the permittivity and r²SCAN's changes in a larger supercell. It tried only the spins that those structures had, and made no search for a lower state.", "levels_above_valence_band": {"(+1/0)": {"dft_eV": 0.81, "VASP_eV": 0.81, "difference_as_percent_of_the_gap": -0.1}, "(0/−1)": {"dft_eV": 3.39, "VASP_eV": 3.43, "difference_as_percent_of_the_gap": 0.6}, "(−1/−2)": {"dft_eV": 4.34, "VASP_eV": 4.35, "difference_as_percent_of_the_gap": 0.2}}, "formation_energy_from_the_elements_in_mid_gap": {"dft_eV": 19.11, "VASP_eV": 19.18, "difference_as_percent": 0.4}}}, "DD-RSH-CAM": {"method": {"name": "DD-RSH-CAM supercell at one k-point, with the atoms relaxed from where r²SCAN left them after a search in PBEsol, and from the structures that were supplied afterwards, and corrected for its size, with r²SCAN's changes of energy in a larger supercell of 280 atoms", "program": "Our DFT code, after the semilocal runs in VASP 6.6.1, with our own scripts for the search, the relaxations and the size correction", "known_error": "As it's run here, against 9 measured levels of interstitials (all in Si or Ge), this method was 0.23 eV off on average, or 20% of the gap (54% at worst), and mostly too high, where guessing mid-gap is 26% off. Any that it didn't find in the gap (2) count as at its edge. That missed our pass mark, since it lacked over a fifth of the levels. It gave no value for 1 more. As it's run here, against 31 measured levels of 4d and 5d metals on a site (21 in Si or Ge), this method was 0.17 eV off on average, or 13% of the gap (32% at worst), and mostly too high, where guessing mid-gap is 25% off. Any that it didn't find in the gap (6) count as at its edge. That passed our mark. It gave no value for 2 more. The tests of the method as it's run here weren't blind: the calculation, and our rules for which values count, were refined after results on those cases had been seen, though nothing was fitted to them."}, "values": {"host_band_gap_eV": 5.56, "stable_charges": [1, 0, -1, -2], "transition_levels": [{"charges": "+1/0", "above_valence_band_eV": 0.99, "below_conduction_band_eV": 4.57}, {"charges": "0/-1", "above_valence_band_eV": 3.56, "below_conduction_band_eV": 2.0}, {"charges": "-1/-2", "above_valence_band_eV": 4.47, "below_conduction_band_eV": 1.08}], "capture_of_a_carrier": {"charge_before": -1, "captures": "hole", "zero_phonon_line_eV": 3.56, "relaxation_energy_eV": 0.95, "mean_phonon_energy_meV": null, "huang_rhys_factor": null, "classical_barrier_to_nonradiative_capture_eV": null, "emission_peak_if_radiative_eV": 2.61, "emission_width_at_300_K_eV": null}}, "second_code": {"method": "For a random sample, VASP repeated this study in DD-RSH-CAM with its own PAW files, from the same structures of r²SCAN's and those that were supplied, which it relaxed. It shares the host's gap, the step from the supercell's k-point to the valence-band top, the permittivity and r²SCAN's changes in a larger supercell. It tried only the spins that those structures had, and made no search for a lower state.", "levels_above_valence_band": {"(+1/0)": {"dft_eV": 0.99, "VASP_eV": 0.97, "difference_as_percent_of_the_gap": -0.3}, "(0/−1)": {"dft_eV": 3.56, "VASP_eV": 3.58, "difference_as_percent_of_the_gap": 0.4}, "(−1/−2)": {"dft_eV": 4.47, "VASP_eV": 4.47, "difference_as_percent_of_the_gap": -0.1}}}}}, "agreement": "The functionals r²SCAN, HSE06 and DD-RSH-CAM agree that this defect can turn positive (a donor level) or negative (an acceptor level), and that it is stable at a charge of +1, 0, −1 and −2. A level counts here however deep it is, and needn't dope the crystal. Of the levels that can be compared, (−1/−2) differs most: r²SCAN, HSE06 and DD-RSH-CAM put it 85%, 82% and 80% of the way up their gaps, and differ by 5% of the gap. These results aren't independent: they share the structures that were supplied, the hybrids otherwise start from r²SCAN's structures and spins, or from each other's, and try no other charge, and r²SCAN takes HSE06's band edges.", "formation_energy_from_the_elements_in_mid_gap": {"about": "The guest comes from its element at 0 K, and any atom that it replaces returns to its own, so no compound limits their chemical potentials. The Fermi level is in the middle of HSE06's gap, and each method has its own lowest charge there. The elements have r²SCAN's structures and magnetic orders in each method, but for weak moments and moves worth under 0.05 eV, and any change that r²SCAN found in a larger supercell is added in each. Unless it's noted otherwise, the r²SCAN and rev-vdW-DF2 values are VASP's, shifted by our DFT code's difference from it on single points in r²SCAN. The HSE06 value comes from the same code and supercells as its levels, with no dispersion forces. The rev-vdW-DF2 value comes from single points in VASP on r²SCAN's structures and spins, at each charge within 0.5 eV of the lowest in r²SCAN. HSE06's and rev-vdW-DF2's formation energies haven't been checked against measurements. HSE06's value rests on elemental Mo, and a hybrid is poorly suited to a metal with partly filled d bands.", "r²SCAN": {"program": "VASP, shifted towards our DFT code", "charge": 0, "energy_eV": 19.39}, "HSE06": {"program": "our DFT code", "charge": 0, "energy_eV": 19.11, "by_charge_with_fermi_level_at_valence_band_top_eV": {"+1": 18.3, "0": 19.11, "−1": 22.5, "−2": 26.84}}, "rev-vdW-DF2": {"program": "VASP, shifted towards our DFT code", "charge": 0, "energy_eV": 19.03}, "agreement": {"on_the_sign": "they agree", "spread_eV": 0.36, "spread_as_percent_of_the_mean_size": 2}}, "explaining_quantities": {"about": "These are for the first supercell, and the charges that came out stable, except those whose energy is only an estimate. Each functional relaxes from the last one's structure, and stops once it's predicted to gain under 8 meV more (16 in r²SCAN, after its first step), so distances may be a few hundredths of an Å off its own minimum, or still the last one's. One k-point can split bonds that should be equal, by as much as 6% for a soft centre in a narrow gap, and so a splitting of that size doesn't show a real distortion. A guest's move off its site may be false too. Orbitals are Kohn–Sham ones at the supercell's one k-point, which misses the band edges, and count from that functional's own valence-band top with no correction for the cell's charge, so they aren't transition levels. The nearest atoms needn't all be bonded.", "host_band_edges_on_r²SCAN's_structure_with_the_mean_potentials_aligned": {"r²SCAN": {"valence_band_top_eV": 0.0, "conduction_band_bottom_eV": 4.33}, "HSE06": {"valence_band_top_eV": -0.6, "conduction_band_bottom_eV": 4.7}}, "host_static_permittivity_in_r²SCAN_principal_values": [5.8, 5.8, 5.8], "r²SCAN": {"moments_and_shares": "within VASP's atomic spheres", "by_charge": {"+1": {"nearest_atoms_Å": {"C": [1.83, 1.83, 1.83, 1.83, 2.02]}, "largest_move_of_a_host_atom_Å": 1.5, "the_cell's_moment_μB": 1, "moment_on_the_guest_μB": 0.43, "highest_filled_orbital": {"eV": 0.01, "percent_on_the_guest": 46}, "lowest_empty_orbital": {"eV": 0.99, "percent_on_the_guest": 51}}, "0": {"nearest_atoms_Å": {"C": [1.75, 1.83, 1.83, 1.84, 1.99]}, "largest_move_of_a_host_atom_Å": 1.52, "the_cell's_moment_μB": 0, "highest_filled_orbital": {"eV": 0.68, "percent_on_the_guest": 51}, "lowest_empty_orbital": {"eV": 4.18, "percent_on_the_guest": 50}}, "-1": {"nearest_atoms_Å": {"C": [1.98, 1.98, 1.98, 1.98, 2.0, 2.22, 2.22, 2.24, 2.38, 2.39, 2.43, 2.45]}, "largest_move_of_a_host_atom_Å": 2.25, "the_cell's_moment_μB": 1, "moment_on_the_guest_μB": 0.65, "highest_filled_orbital": {"eV": 2.13, "percent_on_the_guest": 39}, "lowest_empty_orbital": {"eV": 3.06, "percent_on_the_guest": 66}}, "-2": {"nearest_atoms_Å": {"C": [1.96, 1.97, 1.98, 1.98, 2.01, 2.2, 2.21, 2.22, 2.39, 2.42, 2.44]}, "largest_move_of_a_host_atom_Å": 2.25, "the_cell's_moment_μB": 0, "highest_filled_orbital": {"eV": 3.21, "percent_on_the_guest": 67}, "lowest_empty_orbital": {"eV": 3.96, "percent_on_the_guest": 41}}}}, "HSE06": {"moments_and_shares": "Hirshfeld's and Voronoi's, in our DFT code", "by_charge": {"+1": {"nearest_atoms_Å": {"C": [1.82, 1.82, 1.83, 1.83, 2.01]}, "largest_move_of_a_host_atom_Å": 1.5, "the_cell's_moment_μB": 1, "moment_on_the_guest_μB": 0.39, "highest_filled_orbital": {"eV": 0.08, "percent_on_the_guest": 30}, "lowest_empty_orbital": {"eV": 1.84, "percent_on_the_guest": 28}}, "0": {"nearest_atoms_Å": {"C": [1.73, 1.83, 1.83, 1.84, 1.98]}, "largest_move_of_a_host_atom_Å": 1.51, "the_cell's_moment_μB": 0, "highest_filled_orbital": {"eV": 0.7, "percent_on_the_guest": 30}, "lowest_empty_orbital": {"eV": 5.04, "percent_on_the_guest": 25}}, "-1": {"nearest_atoms_Å": {"C": [1.97, 1.98, 1.98, 1.98, 2.0, 2.21, 2.22, 2.24, 2.38, 2.4, 2.43, 2.45]}, "largest_move_of_a_host_atom_Å": 2.24, "the_cell's_moment_μB": 1, "moment_on_the_guest_μB": 0.56, "highest_filled_orbital": {"eV": 2.2, "percent_on_the_guest": 19}, "lowest_empty_orbital": {"eV": 3.93, "percent_on_the_guest": 42}}, "-2": {"nearest_atoms_Å": {"C": [1.96, 1.97, 1.98, 1.99, 2.01, 2.19, 2.21, 2.22, 2.4, 2.43, 2.44]}, "largest_move_of_a_host_atom_Å": 2.25, "the_cell's_moment_μB": 0, "highest_filled_orbital": {"eV": 3.22, "percent_on_the_guest": 40}, "lowest_empty_orbital": {"eV": 4.86, "percent_on_the_guest": 23}}}}, "DD-RSH-CAM": {"moments_and_shares": "Hirshfeld's and Voronoi's, in our DFT code", "by_charge": {"+1": {"nearest_atoms_Å": {"C": [1.82, 1.82, 1.82, 1.83, 2.01]}, "largest_move_of_a_host_atom_Å": 1.5, "the_cell's_moment_μB": 1, "moment_on_the_guest_μB": 0.4, "highest_filled_orbital": {"eV": 0.03, "percent_on_the_guest": 31}, "lowest_empty_orbital": {"eV": 2.21, "percent_on_the_guest": 28}}, "0": {"nearest_atoms_Å": {"C": [1.73, 1.82, 1.82, 1.84, 1.98]}, "largest_move_of_a_host_atom_Å": 1.52, "the_cell's_moment_μB": 0, "highest_filled_orbital": {"eV": 0.67, "percent_on_the_guest": 30}, "lowest_empty_orbital": {"eV": 5.4, "percent_on_the_guest": 24}}, "-1": {"nearest_atoms_Å": {"C": [1.97, 1.97, 1.98, 1.98, 2.0, 2.21, 2.22, 2.24, 2.38, 2.39, 2.43, 2.45]}, "largest_move_of_a_host_atom_Å": 2.24, "the_cell's_moment_μB": 1, "moment_on_the_guest_μB": 0.57, "highest_filled_orbital": {"eV": 2.15, "percent_on_the_guest": 17}, "lowest_empty_orbital": {"eV": 4.28, "percent_on_the_guest": 41}}, "-2": {"nearest_atoms_Å": {"C": [1.95, 1.97, 1.98, 1.98, 2.01, 2.2, 2.21, 2.22, 2.4, 2.43, 2.44]}, "largest_move_of_a_host_atom_Å": 2.25, "the_cell's_moment_μB": 0, "highest_filled_orbital": {"eV": 3.14, "percent_on_the_guest": 38}, "lowest_empty_orbital": {"eV": 5.21, "percent_on_the_guest": 22}}}}}, "structure": {"host": {"relaxed_in": "r²SCAN", "relaxed_by": "our DFT code", "origin_choice": 2, "cell": {"a": 3.56}, "sites": [["C", "8a", 0.125, 0.125, 0.125]], "starting_structure": "a measured one from the Crystallography Open Database"}, "defect_in_r²SCAN": {"supercell_vectors_Å": [[7.119, -7.119, 0.0], [7.119, 0.0, 7.119], [0.0, -7.119, 7.119]], "the_16_nearest_atoms_from_the_guest_by_charge_Å": {"+1": [["C", 0.37, -1.26, 1.26], ["C", -0.86, -1.37, -0.85], ["C", -0.87, 0.86, 1.37], ["C", 1.38, 0.86, -0.86], ["C", 1.56, -0.91, 0.91], ["C", -1.61, -0.25, -1.62], ["C", -1.61, 1.62, 0.25], ["C", 0.28, 1.62, -1.62], ["C", 0.21, -2.04, -1.61], ["C", 0.21, 1.62, 2.04], ["C", -0.65, 2.47, -0.67], ["C", -0.65, 0.67, -2.47], ["C", -2.47, 0.67, -0.67], ["C", 2.08, 1.63, 0.19], ["C", 2.08, -0.19, -1.63], ["C", -1.65, -0.2, 2.07]], "0": [["C", 0.35, -1.21, 1.21], ["C", -0.93, 0.94, 1.27], ["C", -0.93, -1.27, -0.94], ["C", 1.31, 0.91, -0.91], ["C", 1.55, -0.88, 0.88], ["C", 0.22, 1.67, -1.67], ["C", -1.68, 1.69, 0.19], ["C", -1.68, -0.19, -1.69], ["C", 0.15, -1.96, -1.67], ["C", 0.15, 1.67, 1.96], ["C", -1.7, -1.99, 0.13], ["C", -1.7, -0.13, 2.0], ["C", 2.03, -0.12, -1.69], ["C", 2.03, 1.69, 0.12], ["C", -0.71, 2.53, -0.73], ["C", -0.71, 0.73, -2.53]], "-1": [["C", 0.4, 1.13, -1.57], ["C", -1.57, 1.13, 0.4], ["C", 0.99, -1.39, -1.0], ["C", -1.0, -1.39, 1.0], ["C", 1.39, 0.29, 1.41], ["C", 1.14, -1.88, 0.24], ["C", 0.23, -1.89, 1.15], ["C", -1.49, -0.78, -1.48], ["C", 1.23, 1.96, -0.57], ["C", -0.58, 1.96, 1.24], ["C", 2.15, 1.07, 0.38], ["C", 0.37, 1.08, 2.17], ["C", 2.12, -0.68, -1.57], ["C", -1.57, -0.68, 2.13], ["C", 1.25, 0.22, -2.43], ["C", -2.43, 0.22, 1.26]], "-2": [["C", 1.0, -1.37, -0.99], ["C", -0.99, -1.38, 1.01], ["C", 0.4, 1.15, -1.55], ["C", -1.54, 1.17, 0.41], ["C", 1.38, 0.33, 1.43], ["C", 1.16, -1.86, 0.25], ["C", 0.25, -1.87, 1.16], ["C", -1.49, -0.75, -1.48], ["C", 1.22, 1.98, -0.56], ["C", -0.57, 1.99, 1.24], ["C", 2.15, 1.09, 0.38], ["C", 0.37, 1.11, 2.18], ["C", -1.56, -0.65, 2.13], ["C", 2.13, -0.66, -1.56], ["C", -2.42, 0.25, 1.26], ["C", 1.26, 0.25, -2.43]]}}}, "notes": {"on all the methods": ["Charges from +4 to −4 were calculated, in a supercell of 128 atoms whose images lie 10.1 Å apart. There, at one mean-value k-point, away from Γ, VASP relaxed 157 defect structures with PBEsol, and then, with r²SCAN, the best at each charge that the defect held. A relaxation stops, often at its first step in the second functional, once it is predicted to gain under 4 meV more in the first or 8 meV in the second (16 after its first step), and that gain is counted. One that runs out of steps may have up to 50 meV left. The size correction (after Kumagai and Oba) uses a static permittivity of 5.8. Of the structures in PBEsol, 120 began from random places, at charges of +2, +1, 0, −1 and −2. An earlier best structure at each such charge was also relaxed further in PBEsol, towards a tolerance of 0.2 meV. Where PBEsol left other forms near the best there, the lowest few were relaxed in r²SCAN too. Last, four in PBEsol began from the best structure of a nearby charge. That stage, with its finds carried to nearby charges, lowered the first supercell's own state by 0.93 eV at +2, 1.68 eV at +1, 1.80 eV at 0, 0.69 eV at −1 and 0.21 eV at −2. Since the first supercell's size can decide between close structures, one more of them, at a charge of −1, was relaxed in r²SCAN in a larger one too. So was one that came of relaxing a winner's structure at a nearby charge in the first supercell, at a charge of −2. For the charge −1 such a structure lies 0.14 eV (3% of HSE06's gap) below the earlier choice there, and about level with it in the first supercell. It takes that one's place in both cells. Unless it was supplied later, a structure that was replaced didn't go on to the hybrids, in which it could be the lower. After all that, two more structures were supplied, since other runs of ours suggested a lower state or a further stable charge. At −1 and −2 there were two that we had reached by relaxations, at this charge or others, from a structure that our searches by DFT had found for another guest in this crystal. Each was relaxed in r²SCAN in the first supercell and, if it was sound there, in the larger one, which decides. That lowered r²SCAN's own state by 1.45 eV at −1 and 2.72 eV at −2. Each form that we had reached so was also tried in PBEsol at any nearby charge where it seemed promising, and only the best were supplied.", "But for what was supplied, only its likeliest places and some random ones were calculated, so a lower one may have been missed.", "A guest that takes a host atom's site, and leaves that atom between the others, can count as this defect too, but the search often misses such forms. The values aren't compared with those of the two as separate defects, which may cost less.", "At a charge of +2, +1, 0, −1 and −2 the larger supercell changed the energy by far more than is usual, so the two cells may have relaxed to different structures, and the energies and levels there are less sure.", "Only the nearest neighbours are listed, so longer bonds may be left out.", "Every value leaves out spin–orbit coupling, which in r²SCAN hardly changes the host's gap.", "The host was relaxed with its symmetry kept. On a coarser k-mesh that both codes took, VASP's gap with the supercell's PAW files differs from our DFT code's in HSE06 by −0.018 eV (−0.3%), and in DD-RSH-CAM by −0.009 eV (−0.2%).", "DD-RSH-CAM's share of exact exchange comes from the electronic permittivity in r²SCAN, and wasn't made self-consistent. Fitted to the screening in the random-phase approximation on r²SCAN's bands, its inverse range is 1.68 Å⁻¹.", "The search can still miss a lower structure. In 91 settled defects of a random sample, twelve further random starting structures at each charge that they held lowered the least energy at some Fermi level by over 0.1 eV in 11, in r²SCAN's first supercell. The median of those falls was 0.4 eV (17% of the gap), and the largest 1.9 eV. Counting unstable charges too, 27 of 424 states fell by over 0.1 eV. This record's search had one more round than was tested there, and how often that still misses a structure wasn't measured.", "At a charge of −2, the search's last stage replaced its earlier state, for a gain of under 0.5 eV. That earlier state could still be the lower in a larger supercell or a hybrid.", "To scale any error here, 0.1 eV is 1.9% of this crystal's gap in HSE06. The tests and other runs of ours that the methods' notes cite mostly used earlier builds of the programs."], "on r²SCAN": ["Aligned by the mean electrostatic potential, HSE06's valence-band top lies 0.60 eV below r²SCAN's, and its conduction-band bottom 0.38 eV above r²SCAN's, whose gap is 4.33 eV with the supercell's settings. Unless it is said below, a deep level stays put while those edges move, so its depth changes by that edge's shift.", "With r²SCAN, VASP also relaxed the states that are stable or nearly so in a larger supercell, of 280 atoms whose images lie 12.8 Å apart, and corrected them likewise. That changed their energies by −0.63 eV at +2, −0.64 eV at +1, −0.73 eV at 0, −0.93 eV at −1 and −1.11 eV at −2. The results include those changes, while the structures and the relaxation that follows a capture are the first cell's. Any other charge takes the change of the nearest one that was repeated, or of that one's earlier structure where the larger cell chose another. Counting from the valence-band top, and with the structures that the larger cell chose, the first cell alone gave (+1/0) at 1.03 eV; (0/−1) at 3.71 eV; (−1/−2) at 4.68 eV. A still larger cell might move (0/−1), (−1/−2) and the formation energy by up to as much again, either way.", "At a charge of +1, with one unpaired electron and 48% of the atoms' spin on one Mo, it has 5 C at 1.83 to 2.02 Å, and one C atom has moved 1.5 Å away from it. At a charge of 0, it has 5 C at 1.75 to 1.99 Å, and one C atom has moved 1.5 Å away from it. At a charge of −1, with one unpaired electron and 71% of the atoms' spin on one Mo, it has 10 C at 1.98 to 2.39 Å, and one C atom has moved 2.2 Å off its site. At a charge of −2, it has 9 C at 1.96 to 2.39 Å, and one C atom has moved 2.3 Å off its site.", "From its element at 0 K, whatever else that would form, it costs 0.43 eV less.", "At a charge of −1 the defect can capture a hole from the valence-band top, which frees 3.52 eV. The atoms then rearrange, by 10.9 amu^½ Å in mass-weighted distance, and give 0.83 eV to phonons, so the emission peaks at 2.69 eV. An atom moves by 1.5 Å or more, even to the nearest copy of the final structure. Any error in HSE06's gap passes into these energies. So this capture's relaxation may include a step from one well to another, which one pair of parabolas doesn't describe, and no phonon energy, Huang–Rhys factor, barrier or width is given. The two charges' structures weren't found in matching places and orientations, and copies that are alike in the crystal can differ in energy in this supercell at its one k-point. So the final state was relaxed again from its copy nearest the initial structure, and ended 0.08 eV higher. The relaxation above is to the state as first found, and is unsure by at least that difference, which is 9% of it. This isn't the light of a transition within Mo's own d or f shells, which wasn't calculated. In our tests of an earlier version of this method in GaN, emission peaks were 0.15 to 0.9 eV too low, or 4 to 26% of its gap.", "Where Mo has a partly filled d or f shell, its levels are less sure, since r²SCAN misplaces such a shell.", "With the Fermi level at the valence-band top, the formation energy is 36.99 eV at a charge of −3 and 44.71 eV at −4. By these runs those charges are never stable, and in a larger cell the defect may not keep them.", "The size correction reaches 2.0 eV in the first supercell, so the energy at a charge of +2 is less sure. HSE06 often makes so wide a gap too narrow, by a few tenths of an eV or, in the widest, by over 2 eV, so levels may lie further from one edge or both than is given, and one just inside the true gap may be missed. The edges' error also passes into the formation energies of charged states, and of those with a shallow or localised carrier.", "The chemical potentials rest on energies at 0 K in r²SCAN, by our DFT code, of the elements, the host and any competing phases, each relaxed within its symmetry and searched for lower magnetic states in small cells. Those phases were picked from lists of known and predicted crystals by earlier calculations and learned potentials' estimates, so one may have been missed. Unmeasured cells that seem to be only the host with a little of the guest weren't counted.", "At a charge of +1 and 0 it has in effect taken one C's site in the first supercell, so the atom without a site is the host's."], "on HSE06": ["Our DFT code then relaxed the perfect cell and ten of the defect's structures in HSE06, on the same lattice. The perfect cell's atoms hardly moved. The valence-band top is the perfect cell's highest level, moved by HSE06's step from its k-point to the true top, and the gap of 5.3 eV is HSE06's by our DFT code.", "At each structure's end our DFT code searched for a lower electronic state, with the net spin free. The atoms were held in that search, so it can miss a state that is lower only once they have moved. For the states that count it found none more than 0.03 eV lower.", "Last, this hybrid relaxed the defect straight from each supplied structure. At −1 and −2 that gave the state that counts, whose gain on relaxing is from there.", "With r²SCAN, VASP also relaxed the states that are stable or nearly so in a larger supercell, of 280 atoms whose images lie 12.8 Å apart, and corrected them likewise. That changed their energies by −0.63 eV at +2, −0.64 eV at +1, −0.73 eV at 0, −0.93 eV at −1 and −1.11 eV at −2. HSE06 wasn't run in that cell, and its energies at those charges are given the same changes. A still larger cell might move a level by up to as much again, either way. Any other charge takes the change of the nearest one that was repeated, or of that one's earlier structure where the larger cell chose another.", "As the Fermi level rises through the gap, the defect's charge goes from +1 to 0, then −1, then −2. (+1/0) lies 0.81 eV above the valence-band top and 4.48 eV below the conduction-band bottom. (0/−1) lies 3.39 eV above the valence-band top and 1.91 eV below the conduction-band bottom. (−1/−2) lies 4.34 eV above the valence-band top and 0.96 eV below the conduction-band bottom.", "Counting from the valence-band top, the study from r²SCAN's energies, in the same gap, has (+1/0) at 0.94 eV; (0/−1) at 3.52 eV; (−1/−2) at 4.49 eV.", "At a charge of +1, with one unpaired electron and 55% of the atoms' spin on one Mo and one C, it has 5 C at 1.82 to 2.01 Å, and one C atom has moved 1.5 Å away from it. At a charge of 0, it has 5 C at 1.73 to 1.98 Å, and one C atom has moved 1.5 Å away from it. At a charge of −1, with one unpaired electron and 56% of the atoms' spin on one Mo, it has 10 C at 1.97 to 2.40 Å, and one C atom has moved 2.2 Å off its site. At a charge of −2, it has 8 C at 1.96 to 2.22 Å, and one C atom has moved 2.2 Å off its site.", "The defect's own relaxation in HSE06 gained 0.01 eV at +2, 0.02 eV at +1, 0.02 eV at 0, 0.01 eV at −1, 0.01 eV at −2, 0.02 eV at −3 and 0.02 eV at −4.", "At a charge of −1 the defect can capture a hole from the valence-band top, which frees 3.39 eV. The atoms then rearrange, by 10.9 amu^½ Å in mass-weighted distance, and give 0.89 eV to phonons, so the emission peaks at 2.50 eV. An atom moves by 1.5 Å or more, even to the nearest copy of the final structure. Any error in HSE06's gap passes into these energies. So this capture's relaxation may include a step from one well to another, which one pair of parabolas doesn't describe, and no phonon energy, Huang–Rhys factor, barrier or width is given. The two charges' structures weren't found in matching places and orientations, and copies that are alike in the crystal can differ in energy in this supercell at its one k-point. So the final state was relaxed again from its copy nearest the initial structure, and ended 0.08 eV higher. The relaxation above is to the state as first found, and is unsure by at least that difference, which is 9% of it. This isn't the light of a transition within Mo's own d or f shells, which wasn't calculated. This hybrid's light, as it's calculated here, wasn't checked against measurement.", "Where Mo has a partly filled d or f shell, its levels are less sure, since its starting structures and spins come mostly from semilocal functionals, and a hybrid too can misplace such a shell.", "HSE06 often makes so wide a gap too narrow, by a few tenths of an eV or, in the widest, by over 2 eV, so levels may lie further from one edge or both than is given, and one just inside the true gap may be missed.", "At a charge of 0 it has in effect taken one C's site in the first supercell, so the atom without a site is the host's."], "on DD-RSH-CAM": ["Our DFT code then relaxed the perfect cell and ten of the defect's structures in DD-RSH-CAM, on the same lattice. The perfect cell's atoms hardly moved. The valence-band top is the perfect cell's highest level, moved by DD-RSH-CAM's step from its k-point to the true top, and the gap of 5.6 eV is DD-RSH-CAM's by our DFT code. DD-RSH-CAM's share of exact exchange falls from 100% at short range to 17% at long range, which is the inverse of the crystal's electronic permittivity, and is half way between at 0.3 Å.", "At each structure's end our DFT code searched for a lower electronic state, with the net spin free. The atoms were held in that search, so it can miss a state that is lower only once they have moved. For the states that count it found none more than 0.03 eV lower.", "Last, this hybrid relaxed the defect straight from each supplied structure. At −1 and −2 that gave the state that counts, whose gain on relaxing is from there.", "With r²SCAN, VASP also relaxed the states that are stable or nearly so in a larger supercell, of 280 atoms whose images lie 12.8 Å apart, and corrected them likewise. That changed their energies by −0.63 eV at +2, −0.64 eV at +1, −0.73 eV at 0, −0.93 eV at −1 and −1.11 eV at −2. DD-RSH-CAM wasn't run in that cell, and its energies at those charges are given the same changes. A still larger cell might move a level by up to as much again, either way. Any other charge takes the change of the nearest one that was repeated, or of that one's earlier structure where the larger cell chose another.", "As the Fermi level rises through the gap, the defect's charge goes from +1 to 0, then −1, then −2. (+1/0) lies 0.99 eV above the valence-band top and 4.57 eV below the conduction-band bottom. (0/−1) lies 3.56 eV above the valence-band top and 2.00 eV below the conduction-band bottom. (−1/−2) lies 4.47 eV above the valence-band top and 1.08 eV below the conduction-band bottom.", "Counting from the valence-band top, the study from r²SCAN's energies, in HSE06's gap of 5.3 eV, has (+1/0) at 0.94 eV; (0/−1) at 3.52 eV; (−1/−2) at 4.49 eV. That puts (+1/0) 4.36 eV, (0/−1) 1.78 eV and (−1/−2) 0.81 eV below HSE06's conduction-band bottom.", "At a charge of +1, with one unpaired electron and 40% of the atoms' spin on one Mo, it has 5 C at 1.82 to 2.01 Å, and one C atom has moved 1.5 Å away from it. At a charge of 0, it has 5 C at 1.73 to 1.98 Å, and one C atom has moved 1.5 Å away from it. At a charge of −1, with one unpaired electron and 58% of the atoms' spin on one Mo, it has 10 C at 1.97 to 2.39 Å, and one C atom has moved 2.2 Å off its site. At a charge of −2, it has 8 C at 1.95 to 2.22 Å, and one C atom has moved 2.2 Å off its site.", "The defect's own relaxation in DD-RSH-CAM gained 0.02 eV at +2, 0.02 eV at +1, 0.02 eV at 0, 0.01 eV at −1, 0.01 eV at −2, 0.02 eV at −3 and 0.01 eV at −4.", "At a charge of −1 the defect can capture a hole from the valence-band top, which frees 3.56 eV. The atoms then rearrange, by 10.9 amu^½ Å in mass-weighted distance, and give 0.95 eV to phonons, so the emission peaks at 2.61 eV. An atom moves by 1.5 Å or more, even to the nearest copy of the final structure. Any error in DD-RSH-CAM's gap passes into these energies. So this capture's relaxation may include a step from one well to another, which one pair of parabolas doesn't describe, and no phonon energy, Huang–Rhys factor, barrier or width is given. The two charges' structures weren't found in matching places and orientations, and copies that are alike in the crystal can differ in energy in this supercell at its one k-point. So the final state was relaxed again from its copy nearest the initial structure, and ended 0.08 eV higher. The relaxation above is to the state as first found, and is unsure by at least that difference, which is 9% of it. This isn't the light of a transition within Mo's own d or f shells, which wasn't calculated. This hybrid's light, as it's calculated here, wasn't checked against measurement.", "Where Mo has a partly filled d or f shell, its levels are less sure, since its starting structures and spins come mostly from semilocal functionals, and a hybrid too can misplace such a shell.", "At a charge of 0 it has in effect taken one C's site in the first supercell, so the atom without a site is the host's."]}, "run_times": ["HSE06 single point, with a search for lower states, in our DFT code (128 atoms): 159 s on 8 vCPUs (AMD EPYC).", "HSE06 relaxation, with a search for lower states, in our DFT code, 9 runs (128 to 129 atoms): 114 to 1,422 s each on 8 vCPUs (AMD EPYC, Intel Xeon).", "HSE06 band edges of the host in our DFT code (2 atoms): 4 s on 16 vCPUs (AMD EPYC).", "DD-RSH-CAM single point, with a search for lower states, in our DFT code (128 atoms): 202 s on 8 vCPUs (AMD EPYC).", "DD-RSH-CAM relaxation, with a search for lower states, in our DFT code, 9 runs (128 to 129 atoms): 118 to 2,942 s each on 8 vCPUs (AMD EPYC, Intel Xeon).", "DD-RSH-CAM band edges of the host in our DFT code (2 atoms): 6 s on 16 vCPUs (AMD EPYC).", "HSE06 relaxation, with a search for lower states, in our DFT code, 3 runs (129 atoms): 14 to 18 s each on one H100.", "HSE06 single point, with a search for lower states, in our DFT code (129 atoms): 10 s on one H100.", "DD-RSH-CAM relaxation, with a search for lower states, in our DFT code, 3 runs (129 atoms): 22 to 34 s each on one H100.", "DD-RSH-CAM single point, with a search for lower states, in our DFT code (129 atoms): 12 s on one H100.", "HSE06 single point of a reference in our DFT code (1 atoms): 22 s on 8 vCPUs (AMD EPYC).", "r²SCAN single point, with a search for lower states, in our DFT code, 5 runs (128 to 129 atoms): 45 to 123 s each on 8 vCPUs (AMD EPYC, AMD EPYC 9755, Intel Xeon).", "r²SCAN single point of a reference in our DFT code (1 atoms): 4 s on 8 vCPUs (AMD EPYC).", "G₀W₀ of the host in our DFT code (2 atoms): 6 s on 16 vCPUs (AMD EPYC).", "G₀W₀ of a doped supercell in our DFT code, 2 runs (129 atoms): 54 to 180 s each on 16 vCPUs (Intel Xeon, Intel Xeon 6975P-C)."]}